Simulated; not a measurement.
{"property": "hyperfine couplings of a paramagnetic defect, as ESR and ENDOR would see them", "host": "monoclinic HfO₂", "formula": "HfO2", "defect": "Si on a site of Hf next to an interstitial Li", "symbol": "Si_Hf–Li_i", "charge": 0, "spin_S": "1/2", "method": "Every coupling is calculated by DFT, and not measured, in the plane-wave PAW program VASP 6.6.1 (a patched build), with the tensors as in Szász, Hornos, Marsman and Gali (Phys. Rev. B 88, 075202). Each is under its method's name: the screened hybrid HSE06; DD-PBE0, an unscreened hybrid with a share of 1/ε∞ = 0.22 of exact exchange (with ε∞ from r²SCAN in our DFT code); the meta-GGA r²SCAN; or the GGA PBEsol. With less exact exchange a trapped carrier tends to spread further. The cell has 144 sites, on r²SCAN's lattice from our DFT code, with the Γ point alone, a cutoff of 435 eV and the PAW files Hf_sv, Li_sv_GW, O and Si_GW. The starting structure and the spin came from an earlier search over sites, shapes and spins, in r²SCAN and HSE06 in our DFT code. HSE06 relaxed it at that spin, aiming at forces under 0.05 eV/Å. Each method was then made self-consistent at that one structure and spin, from HSE06's orbitals. The contact term includes VASP's perturbative term for the core's polarisation at O, which VASP finds with a GGA's potential in every method. It leaves out the frozen core's polarisation at Hf and Si. No quadrupole coupling is given for Hf, as the field gradient there depends too much on the PAW file or on spin–orbit coupling. The calculation is scalar-relativistic, with no spin–orbit coupling, and so has no g shift and no orbital term. It has no vibrations either. Nuclear spins, moments and abundances are from EasySpin's table, after Stone (IAEA INDC(NDS)-0658 and 0650).", "lab_check": "For nuclei other than transition-metal guests' own, the method passed its check against 73 measured couplings of 45 centres: HSE06's median error in a coupling's size was 7%, with 65 within 30%. DD-PBE0's was 7%, r²SCAN's 10% and PBEsol's 19%. HSE06's median error in 16 measured quadrupole couplings' sizes was 8%, and 58 of 71 centres had the point group of their source's model. Signs weren't checked, and many of the measured values were read from abstracts or from others' tables. Another 8 measured centres have no finished calculation.", "known_error": "In tests in HSE06 on a few centres, the largest coupling of the atom with the most spin changed by up to 7% in a cell twice as large (5 centres, in SiC, AlN, Si₃N₄ and HfO₂), by up to 3% with a higher cutoff and finer grids (9 centres), and by under 1% when relaxed further (10). In the first two of those tests, weaker couplings changed by up to 11% and 6%. All of those were at the Γ point. For five more centres in smaller cells of InGaZnO₄, In₂O₃ and ZnO, three of them at a mean-value point, the higher cutoff and finer grids changed none by over 4%. In narrower gaps the spin reaches further, and the errors are larger: for Se⁺ in Si, in PBEsol, 512 sites on a mesh changed the nearest Si's coupling by about 20%, and a weaker one by over a factor of two. Each PAW file was tested on a few small radicals or free ions, against all-electron X2C in PySCF in the same functional, with the coupling's operator by our own code. Each isotope below has VASP's error in a for the worst test with s-like spin, and for the worst with pure p or d spin, whose a comes from polarisation alone, where there was such a test. Those errors are percentages of the all-electron HSE06 value, and a positive one lies on the side away from zero. With p or d spin, much of r²SCAN's and PBEsol's difference from HSE06 in a is this error in the core's treatment, so b and the atoms' spins compare the functionals more fairly. The field gradients weren't tested in that way. Quadrupole couplings of B, Zn, Ga, Ge and In may be somewhat off. Searching 61 defects again, with three times the random moves, found a lower state at 7 of their 183 stable charges (4%).", "definitions": "Couplings are for H = S·A·I, with the state's whole spin S, and include the sign of the isotope's magnetic moment. The isotropic part a is the contact term. The axial part b is half of the dipolar principal value of largest size, so an axial tensor has a + 2b along its axis and a − b across it. At g = 2, 28.0 MHz splits a line by 1 mT. Vzz is the electric field gradient's principal value of largest size, and η is |Vxx − Vyy|/|Vzz|. In the methods other than HSE06, b and Vzz are from the principal values whose axes lie nearest to HSE06's. An atom's spin is the net spin, in electrons, of all the space that is nearer to it than to any other atom, so a vacancy's is shared among its neighbours. The parts by angular momentum are those within its PAW sphere, which misses much of a diffuse orbital and can take in some of a neighbour's. Places are in Å from the defect's middle. They and the axes are in the Cartesian frame of the primitive cell below. A small v is a vacancy.", "notes": ["In the search this charge was never the lowest, at any Fermi level in the gap, so it would be seen only out of equilibrium, as after light or irradiation.", "The quadrupole coupling of Li may be somewhat too large. "], "structure_in_HSE06": {"in_words": "One Si lies 0.77 Å from a 7-fold site of Hf, with 3 O at 1.64 to 1.67 Å and 1 Li at 2.36 Å. One Li lies between the sites, with 5 O at 1.90 to 2.21 Å, 1 Si at 2.36 Å and 4 Hf at 2.63 to 2.80 Å. Those two atoms are 2.36 Å apart.", "atoms_as_element_x_y_z_spin": ["Si -1.14 0.16 -0.25 0.53", "Li 1.14 -0.16 0.25 0.12", "O -1.65 1.42 0.66 0.05", "O -2.27 -1.02 -0.30 0.05", "O -1.28 0.66 -1.84 0.05", "O 1.26 1.15 -1.12 0.03", "O 0.83 1.07 1.69 0.02", "O 2.90 -1.05 -0.25 0.00", "O 0.35 -1.60 1.46 0.04", "O 0.79 -1.70 -1.29 0.03", "Hf 1.79 -2.70 0.40 0.00", "Hf 2.22 -0.49 -2.24 0.00", "Hf 1.78 2.55 0.38 0.00", "Hf 1.36 -0.51 3.02 0.00", "Hf -3.01 -0.52 -2.30 0.00", "O 3.53 1.48 0.66 0.00"]}, "spin_on_all_atoms_by_element": {"HSE06": {"Hf": 0.03, "Li": 0.12, "O": 0.32, "Si": 0.53}, "DD-PBE0": {"Hf": 0.03, "Li": 0.12, "O": 0.32, "Si": 0.53}, "r²SCAN": {"Hf": 0.04, "Li": 0.12, "O": 0.31, "Si": 0.53}, "PBEsol": {"Hf": 0.05, "Li": 0.11, "O": 0.34, "Si": 0.5}}, "isotopes": {"²⁹Si": {"I": "1/2", "γ/2π_MHz/T": -8.465, "natural_abundance_percent": 4.6832, "tests_on_radicals": {"with s-like spin": {"all_electron_a_in_HSE06_MHz": -416, "VASP's_error_percent": {"HSE06": 1, "r²SCAN": -5, "PBEsol": 2}}, "with pure p spin": {"all_electron_a_in_HSE06_MHz": -145, "VASP's_error_percent": {"HSE06": 3, "r²SCAN": -15, "PBEsol": 8}}, "VASP's_error_in_b_in_HSE06_percent": -1}}, "⁷Li": {"I": "3/2", "γ/2π_MHz/T": 16.548, "Q_barn": -0.04, "natural_abundance_percent": 92.41, "tests_on_radicals": {"with s-like spin": {"all_electron_a_in_HSE06_MHz": 385, "VASP's_error_percent": {"HSE06": -5, "r²SCAN": -7, "PBEsol": -4}}}}, "¹⁷O": {"I": "5/2", "γ/2π_MHz/T": -5.774, "Q_barn": -0.0256, "natural_abundance_percent": 0.038, "tests_on_radicals": {"with s-like spin": {"all_electron_a_in_HSE06_MHz": -275, "VASP's_error_percent": {"HSE06": 3, "r²SCAN": 15, "PBEsol": 6}}, "with pure p spin": {"all_electron_a_in_HSE06_MHz": -58.8, "VASP's_error_percent": {"HSE06": 5, "r²SCAN": 69, "PBEsol": 19}}, "VASP's_error_in_b_in_HSE06_percent": 2}}, "¹⁷⁷Hf": {"I": "7/2", "γ/2π_MHz/T": 1.728, "Q_barn": 3.37, "natural_abundance_percent": 18.6, "tests_on_radicals": {"with pure d spin": "none", "with s-like spin": {"all_electron_a_in_HSE06_MHz": 511, "VASP's_error_percent": {"HSE06": 10, "r²SCAN": 10, "PBEsol": 12}}, "VASP's_error_in_b_in_HSE06_percent": -7}}}, "about_the_shells": "No symmetry was imposed on the runs. The approximate point group has those of the crystal's operations that keep the nearby atoms within 0.07 Å (0.2 Å in a flexible network, if its bonds match), and the main spins and their couplings within 15%, in HSE06 or on a mesh if one was run. Spins and tensors are averaged over it, since the supercell and its k-point often have less symmetry than the defect. Where they split like nuclei by more than that, the group found is too low. A shell is the nuclei of one element that lie about as far from the defect's middle and whose principal values match within about 5% of the largest, by symmetry or by chance. Its values are their mean, and its place, neighbours and axis are those of one of them. Only the defect's own atoms, those with the most spin and the most strongly coupled are given, and none that lies nearly as close to the defect's image in the next cell. The values are for one frozen structure, whose spin can be gathered on fewer atoms than ESR finds. A real centre that hops or tunnels between like distortions shows their average, and one on another of the host's sites may differ.", "approximate_point_group": "C1", "shells": [{"nucleus": "²⁹Si", "count": 1, "role": "the defect's own and the one with the most spin in HSE06", "place_Å": "-1.14 0.16 -0.25", "neighbours": "3 O at 1.64 to 1.67 Å and 1 Li at 2.36 Å", "spin_on_each_atom": {"HSE06": 0.534, "DD-PBE0": 0.531, "r²SCAN": 0.534, "PBEsol": 0.495}, "spin_in_its_sphere_in_HSE06": {"s": 0.143, "p": 0.178, "d": 0.016}, "isotropic_a_MHz": {"HSE06": -1320, "DD-PBE0": -1313, "r²SCAN": -1319, "PBEsol": -1230}, "axial_b_MHz": {"HSE06": -62.5, "DD-PBE0": -62.0, "r²SCAN": -61.9, "PBEsol": -56.1}, "principal_values_in_HSE06_MHz": [-1445, -1258, -1257], "axis_of_b_in_HSE06": "0.92 -0.28 0.28"}, {"nucleus": "⁷Li", "count": 1, "role": "the defect's own", "place_Å": "1.14 -0.16 0.25", "from_the_nearest_atom_with_the_most_spin_Å": 2.36, "neighbours": "5 O at 1.90 to 2.21 Å, 1 Si at 2.36 Å and 4 Hf at 2.63 to 2.80 Å", "spin_on_each_atom": {"HSE06": 0.119, "DD-PBE0": 0.119, "r²SCAN": 0.117, "PBEsol": 0.112}, "spin_in_its_sphere_in_HSE06": {"s": 0.003, "p": 0.01}, "isotropic_a_MHz": {"HSE06": 28.7, "DD-PBE0": 28.4, "PBEsol": 23.6}, "axial_b_MHz": {"HSE06": 5.49, "DD-PBE0": 5.46, "r²SCAN": 5.52, "PBEsol": 5.08}, "principal_values_in_HSE06_MHz": [39.7, 23.3, 23.1], "axis_of_b_in_HSE06": "0.98 -0.07 0.20", "quadrupole_coupling_eQVzz/h_MHz": {"HSE06": -0.11, "DD-PBE0": -0.1, "r²SCAN": -0.11, "PBEsol": -0.1}}, {"nucleus": "¹⁷O", "count": 1, "place_Å": "-1.65 1.42 0.66", "from_the_nearest_atom_with_the_most_spin_Å": 1.64, "neighbours": "1 Si at 1.64 Å and 2 Hf at 2.10 to 2.19 Å", "spin_on_each_atom": {"HSE06": 0.054, "DD-PBE0": 0.054, "r²SCAN": 0.052, "PBEsol": 0.053}, "spin_in_its_sphere_in_HSE06": {"s": 0.006, "p": 0.038}, "isotropic_a_MHz": {"HSE06": -55.8, "DD-PBE0": -55.6, "r²SCAN": -57.4, "PBEsol": -53.4}, "core's_part_of_a_in_HSE06_MHz": 6.01, "axial_b_MHz": {"HSE06": -9.15, "DD-PBE0": -9.15, "r²SCAN": -9.1, "PBEsol": -8.6}, "principal_values_in_HSE06_MHz": [-74.1, -47.3, -46.0], "axis_of_b_in_HSE06": "0.70 -0.69 -0.21", "quadrupole_coupling_eQVzz/h_MHz": {"HSE06": -3.08, "DD-PBE0": -3.06, "r²SCAN": -2.91, "PBEsol": -2.87}, "η_in_HSE06": 0.74}, {"nucleus": "¹⁷O", "count": 1, "place_Å": "-2.27 -1.02 -0.30", "from_the_nearest_atom_with_the_most_spin_Å": 1.64, "neighbours": "1 Si at 1.64 Å and 2 Hf at 2.10 to 2.18 Å", "spin_on_each_atom": {"HSE06": 0.053, "DD-PBE0": 0.054, "r²SCAN": 0.053, "PBEsol": 0.055}, "spin_in_its_sphere_in_HSE06": {"s": 0.005, "p": 0.042}, "isotropic_a_MHz": {"HSE06": -41.2, "DD-PBE0": -40.9, "r²SCAN": -42.9, "PBEsol": -38.5}, "core's_part_of_a_in_HSE06_MHz": 6.98, "axial_b_MHz": {"HSE06": -9.5, "DD-PBE0": -9.52, "r²SCAN": -9.54, "PBEsol": -9.21}, "principal_values_in_HSE06_MHz": [-60.2, -32.1, -31.3], "axis_of_b_in_HSE06": "0.94 0.14 0.30", "quadrupole_coupling_eQVzz/h_MHz": {"HSE06": -2.88, "DD-PBE0": -2.86, "r²SCAN": -2.7, "PBEsol": -2.59}, "η_in_HSE06": 0.67}, {"nucleus": "¹⁷O", "count": 1, "place_Å": "-1.28 0.66 -1.84", "from_the_nearest_atom_with_the_most_spin_Å": 1.67, "neighbours": "1 Si at 1.67 Å and 2 Hf at 2.14 to 2.15 Å", "spin_on_each_atom": {"HSE06": 0.049, "DD-PBE0": 0.049, "r²SCAN": 0.048, "PBEsol": 0.05}, "spin_in_its_sphere_in_HSE06": {"s": 0.003, "p": 0.038}, "isotropic_a_MHz": {"HSE06": -28.2, "DD-PBE0": -27.9, "r²SCAN": -29.9, "PBEsol": -25.2}, "core's_part_of_a_in_HSE06_MHz": 6.53, "axial_b_MHz": {"HSE06": -8.77, "DD-PBE0": -8.78, "r²SCAN": -8.73, "PBEsol": -8.34}, "principal_values_in_HSE06_MHz": [-45.7, -19.7, -19.2], "axis_of_b_in_HSE06": "0.61 -0.34 0.72", "quadrupole_coupling_eQVzz/h_MHz": {"HSE06": 2.76, "DD-PBE0": 2.72, "r²SCAN": 2.52, "PBEsol": 2.44}, "η_in_HSE06": 0.66}, {"nucleus": "¹⁷O", "count": 1, "place_Å": "0.35 -1.60 1.46", "from_the_nearest_atom_with_the_most_spin_Å": 2.87, "neighbours": "1 Li at 2.04 Å and 3 Hf at 2.10 to 2.15 Å", "spin_on_each_atom": {"HSE06": 0.042, "DD-PBE0": 0.043, "r²SCAN": 0.041, "PBEsol": 0.045}, "spin_in_its_sphere_in_HSE06": {"s": 0.004, "p": 0.023}, "isotropic_a_MHz": {"HSE06": -33.7, "DD-PBE0": -33.5, "r²SCAN": -36.8, "PBEsol": -30.9}, "core's_part_of_a_in_HSE06_MHz": 3.54, "axial_b_MHz": {"HSE06": -5.06, "DD-PBE0": -5.12, "r²SCAN": -5.14, "PBEsol": -5.09}, "principal_values_in_HSE06_MHz": [-43.9, -28.8, -28.6], "axis_of_b_in_HSE06": "0.55 -0.57 0.61", "quadrupole_coupling_eQVzz/h_MHz": {"HSE06": 1.38, "DD-PBE0": 1.34, "r²SCAN": 1.28, "PBEsol": 1.06}, "η_in_HSE06": 0.7}, {"nucleus": "¹⁷O", "count": 1, "place_Å": "1.26 1.15 -1.12", "from_the_nearest_atom_with_the_most_spin_Å": 2.73, "neighbours": "1 Li at 1.90 Å and 3 Hf at 2.12 to 2.21 Å", "spin_on_each_atom": {"HSE06": 0.034, "DD-PBE0": 0.034, "r²SCAN": 0.032, "PBEsol": 0.034}, "spin_in_its_sphere_in_HSE06": {"s": 0.002, "p": 0.019}, "isotropic_a_MHz": {"HSE06": -20.3, "DD-PBE0": -20.1, "r²SCAN": -22.6, "PBEsol": -17.2}, "core's_part_of_a_in_HSE06_MHz": 3.19, "axial_b_MHz": {"HSE06": -4.54, "DD-PBE0": -4.54, "r²SCAN": -4.47, "PBEsol": -4.21}, "principal_values_in_HSE06_MHz": [-29.4, -15.8, -15.7], "axis_of_b_in_HSE06": "0.75 0.44 -0.49", "quadrupole_coupling_eQVzz/h_MHz": {"HSE06": 1.05, "DD-PBE0": 1.03, "r²SCAN": 0.97, "PBEsol": 0.84}, "η_in_HSE06": 0.29}, {"nucleus": "¹⁷⁷Hf", "count": 1, "place_Å": "-3.39 2.58 0.40", "from_the_nearest_atom_with_the_most_spin_Å": 3.37, "neighbours": "7 O at 2.04 to 2.24 Å", "spin_on_each_atom": {"HSE06": 0.008, "DD-PBE0": 0.008, "r²SCAN": 0.008, "PBEsol": 0.009}, "spin_in_its_sphere_in_HSE06": {"p": 0.001, "d": 0.008}, "isotropic_a_MHz": {"HSE06": 13.0, "DD-PBE0": 13.2, "r²SCAN": 12.9, "PBEsol": 13.8}, "axial_b_MHz": {"HSE06": 0.97, "DD-PBE0": 0.98, "r²SCAN": 0.88, "PBEsol": 1.0}, "principal_values_in_HSE06_MHz": [14.9, 12.2, 11.9], "axis_of_b_in_HSE06": "0.81 -0.56 0.16"}], "agreement_between_methods": {"about": "Each is against HSE06. The overlap is 1 − Σ|s − s′|/Σ(|s| + |s′|) over all atoms, and is 1 where their spins are the same. The counts and the mean are over the shells above that have a principal value of 5 MHz or more in HSE06, and the mean is of the changes' sizes, in the principal value whose axis lies nearest to that of HSE06's largest. DD-PBE0 has nearly HSE06's share of exact exchange in this host, so their agreement is little test.", "DD-PBE0": {"overlap_of_the_atoms'_spins": 1.0, "shells_with_the_same_sign_of_a": "8 of 8", "same_strongest_shell": true, "mean_change_in_the_largest_principal_value_percent": 1}, "r²SCAN": {"overlap_of_the_atoms'_spins": 0.99, "shells_with_the_same_sign_of_a": "7 of 7", "same_strongest_shell": true, "mean_change_in_the_largest_principal_value_percent": 4}, "PBEsol": {"overlap_of_the_atoms'_spins": 0.95, "shells_with_the_same_sign_of_a": "8 of 8", "same_strongest_shell": true, "mean_change_in_the_largest_principal_value_percent": 8}}, "host_crystal": {"space_group": "P2_1/c", "primitive_cell_Å": ["5.1136 0.0000 -0.0068", "0.0000 5.1816 0.0000", "-0.8647 0.0000 5.2237"], "supercell_matrix": [[-1, 2, -1], [1, 2, 1], [2, -1, -1]], "nearest_image_Å": 12.4}, "run_times": ["a rough start in PBEsol or PBEsol+U, an HSE06 relaxation, and the couplings in HSE06 and then in the three other methods, in VASP (145 atoms): 8,012 s on 16 vCPUs (AMD EPYC)."]}